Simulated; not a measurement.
{"formula": "BaGeV2O8", "space_group": "C2/m", "property": "orbital make-up of the electronic states", "method": {"name": "r²SCAN, with Löwdin's projections of the states", "program": "our DFT code", "known_error": "In our tests on 61 crystals, our DFT code and VASP agreed within 0.05 eV on a centre and 1 point on a share nine times in ten, but another choice of orbitals often changes a share by 10 to 60% of itself, and typically moves a centre by 0.1 eV, or by 0.3 for an early metal's d and 0.7 for a metal's p."}, "notes": ["Our DFT code projects the states on free atoms' orbitals, made orthogonal by Löwdin's method, and our own script averages over energy, so counts and shares are approximate.", "A shell's centre is the mean energy of the middle 80% of its filled states, over all its element's atoms, and its marks are the means around their 10% and 90% points. Its count includes its share of the bonds, so a formally empty shell has one too.", "What a shell has below the lowest energy that is counted, as in the 2s bands of N, O and F, is left out, so its count can be short.", "Energies are from the valence-band top, and states are counted down to −12 eV, or −17 for Ba 5p and Ge 4s. A shell may have gaps between its marks, so its centre is a mean and needn't be a level. Weight in a distant band can pull a mark far out, and the centre too.", "The shares of the highest filled and the lowest empty state are means over any states that are degenerate with them. Those within 0.3 eV can differ, since a flatter band nearby can outweigh that state.", "The rest of the states lies in shells that aren't named, such as most elements' outer s, or in no orbital, as between the atoms. Most metals' empty p shells aren't projected on, so their neighbours' counts and shares take in part of that weight.", "The empty d shell of Ba is projected on for the shares, and not for the counts.", "The d shell of Ba is wide enough to take in part of the neighbours' states, so its weight in the filled states can be too high.", "These states are calculated without spin–orbit coupling, which would split Ba 5p.", "The remaining notes are on the crystal's structure and ground state.", "In our tests on thirteen oxides of pentavalent V, the gap in r²SCAN was from 13% narrower than the measured one to 30% wider, and more often wider."], "values": {"filled_shells": {"Ba 5p": {"electrons_per_atom": 5.9, "centre_eV": -10.17, "lower_mark_eV": -10.3, "upper_mark_eV": -9.5}, "Ge 4s": {"electrons_per_atom": 0.5, "centre_eV": -7.43, "lower_mark_eV": -7.5, "upper_mark_eV": -6.8}, "Ge 4p": {"electrons_per_atom": 0.9, "centre_eV": -4.78, "lower_mark_eV": -5.0, "upper_mark_eV": -3.4}, "V 3d": {"electrons_per_atom": 2.9, "centre_eV": -2.99, "lower_mark_eV": -4.9, "upper_mark_eV": -1.8}, "O 2p": {"electrons_per_atom": 4.9, "centre_eV": -2.09, "lower_mark_eV": -4.7, "upper_mark_eV": -0.6}}, "shares_within_0.3_eV_of_the_valence_band_top_percent": {"O 2p": 97, "V 3d": 1, "the rest": 1}, "shares_within_0.3_eV_of_the_conduction_band_bottom_percent": {"V 3d": 66, "O 2p": 21, "Ge 4s": 6, "Ge 4p": 1, "Ba 5d": 1, "the rest": 5}, "shares_of_the_highest_filled_state_percent": {"O 2p": 99, "the rest": 1}, "shares_of_the_lowest_empty_state_percent": {"V 3d": 66, "O 2p": 19, "Ge 4s": 8, "Ge 4p": 2, "the rest": 5}}, "structure": {"cell": {"a": 8.5, "b": 5.482, "c": 7.571, "beta": 94.2}, "sites": [["Ba", "2a", 0, 0, 0], ["Ge", "2c", 0, 0, 0.5], ["V", "4i", 0.3715, 0, 0.7001], ["O", "4i", 0.2184, 0, 0.5456], ["O", "4i", 0.3163, 0, 0.9055], ["O", "8j", 0.0156, 0.2366, 0.3216]], "relaxed_in": "r²SCAN", "starting_structure": "a calculated one, made by putting other elements into a structure from the Materials Project or the Crystallography Open Database and relaxing it with the learned potential PET-OMat"}, "ground_state": {"method": "r²SCAN", "program": "our DFT code", "energy_above_hull_meV_per_atom": 0, "magnetic_order": "none"}, "notes_on_the_results": {"notes": ["The highest energy at which Ba 5p holds most of the states is −10.03 eV, and the next band begins 2.50 eV above that."]}, "run_times": {"this_property": ["Our DFT code, r²SCAN single point with density of states, 2 runs (12 atoms, 144 k-points, 1,152-point k-mesh for the density of states): 21 to 23 s each on 16 vCPUs (AMD EPYC).", "Of these, the runs added for the analysis of the shells (methods run: r²SCAN) used 6.1 vCPU-minutes.", "Of these, the runs added for the analysis of the band edges (methods run: r²SCAN) used 5.6 vCPU-minutes.", "A calculation may also rest on runs that weren't added for it."]}}